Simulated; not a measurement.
{"formula": "Zr5Si3", "space_group": "P6_3/mcm", "property": "sound speeds, the Debye temperature, and rough estimates of the thermal conductivity", "method": {"name": "Christoffel's equation for sound, starting from the crystal as relaxed in revPBE", "program": "dft", "run_in": "revPBE", "by_quantity": ["Debye temperature, longitudinal speed of sound, transverse speed of sound: revPBE, from the elastic constants"], "in_general": "The elastic constants, from strained cells in the ground state's own method, give the speeds and the Debye temperature. Cahill's model gives the conductivity of a glass, and Slack's formula a rough one for the crystal, with no scattering calculated and the anharmonicity guessed from Poisson's ratio. In our test on 51 measured crystals, with r²SCAN's elastic constants, Slack's was typically off by a factor of 2.6, either way. The ground state's own program gives the stresses. Our own scripts fit the elastic constants to them, and apply the published formulas."}, "structure": {"cell": {"a": 8.032, "c": 5.605}, "sites": [["Zr", "4d", "1/3", "2/3", 0], ["Zr", "6g", 0.254, 0, 0.25], ["Si", "6g", 0.6108, 0, 0.25]], "relaxed_in": "revPBE", "starting_structure": "a measured one from the Crystallography Open Database"}, "values": {"longitudinal_sound_speed_of_a_polycrystal_in_km/s": 6.38, "shear_sound_speed_of_a_polycrystal_in_km/s": 3.77, "Debye_mean_of_the_sound_speeds_in_km/s": 4.17, "highest_sound_speed_in_any_direction_in_km/s": 6.61, "lowest_sound_speed_in_any_direction_in_km/s": 3.61, "acoustic_impedance_of_a_polycrystal_in_MRayl": 36.5, "Debye_temperature_from_the_elastic_constants_in_K": 461, "least_lattice_thermal_conductivity_at_300_K_by_Cahill's_model_in_W/(m_K)": 0.93, "lattice_thermal_conductivity_at_300_K_by_Slack's_formula_in_W/(m_K)": null}, "notes_on_the_results": {"notes": ["Sound, from the elastic constants by the DFT code's revPBE: in a polycrystal 6.38 km/s lengthwise and 3.77 in shear, from a bulk modulus of 125 GPa, a shear modulus of 81.3 GPa and a density of 5.73 g/cm³. Its acoustic impedance is 36.5 MRayl.", "The three waves' speeds in km/s are 6.61, 3.77 and 3.61 along a; 6.33, 3.61 and 3.61 along c. Over all directions they range from 3.61 to 6.61.", "Debye temperature: 461 K, from a mean speed of 4.17 km/s, which is over the single crystal's directions and weights the slowest waves most.", "Cahill's model gives 0.93 W/(m K) at 300 K for the conductivity that its lattice would have as a glass, which is roughly the least that it could have.", "In revPBE it is a metal, whose electrons carry and scatter heat, so Slack's estimate is left out."]}, "run_times": {"this_calculation": ["revPBE relaxation in a fixed cell for the elastic constants, 4 runs (16 atoms, 972 k-points): from 18 s (3 steps) to 2.2 min (5 steps) on 16 vCPUs, summing to 5.3 min."]}}